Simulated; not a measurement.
{"formula": "C4H22Cl3NdO10", "space_group": "P-1", "property": "effective masses", "method": {"name": "r²SCAN+rVV10 without spin–orbit coupling or phonons, as the bare bands' conductivity masses, averaged over each edge's carriers at 300 K", "program": "Our DFT code and BoltzTraP2 26.3.1"}, "notes": ["A carrier's mass is the harmonic mean over directions.", "The distance to the next band is the least at one k-point, among the states within 0.1 eV of the edge.", "A density-of-states mass gives the effective density of states at 300 K, and can lie under the conductivity mass where a band isn't parabolic.", "Real 4f levels, which are left out, can lie within the gap, and then take the place of a band edge.", "Values are capped at 50 mₑ. A heavier mass is only rough, and the interpolation's noise can make it far too light.", "Coordinates of k are in the reciprocal axes of the conventional cell.", "The remaining notes are on the crystal's structure and ground state.", "Nd is calculated as trivalent, with its 4f electrons held in the core, so their moment and levels are left out. Its PAW file is pslibrary's, regenerated with an added f projector that was set by agreement with VASP.", "The gap in r²SCAN+rVV10 is usually too narrow, but the 4f levels that are left out, above all Pr's and Tb's, can really lie inside a wide gap, and make the real one narrower still."], "caution": "Some of these results are doubtful; see the notes after them.", "values": {"electron_mass_mₑ": 0.67, "electron_masses_by_direction_mₑ": {"at 21° from the normal to the bc plane": 0.58, "at 15° from [1−11]": 0.71, "at 10° from [111]": 0.77}, "electron_density_of_states_mass_mₑ": 0.67, "effective_density_of_conduction_states_at_300_K_per_cm3": 1.4e+19, "conduction_bottom_at": "Γ", "distance_to_the_next_conduction_band_eV": 0.91, "hole_mass_mₑ": 8.5, "hole_masses_by_direction_mₑ": {"along a": 3.0, "at 6° from the normal to the ac plane": "over 50", "at 2° from the normal to the ab plane": "over 50"}, "hole_density_of_states_mass_mₑ": 7.6, "effective_density_of_valence_states_at_300_K_per_cm3": 5.2e+20, "valence_top_at": "zone-boundary point k = (0.5, 0, 0)", "distance_to_the_next_valence_band_eV": 0.11}, "structure": {"cell": {"a": 7.385, "b": 10.056, "c": 10.212, "alpha": 85.46, "beta": 85.24, "gamma": 79.17}, "sites": [["Nd", "2i", 0.2351, 0.2423, 0.2548], ["H", "2i", 0.0229, 0.2578, 0.5333], ["H", "2i", 0.0699, 0.4297, 0.6291], ["H", "2i", 0.0874, 0.5368, 0.8483], ["H", "2i", 0.0762, 0.7997, 0.2547], ["H", "2i", 0.1313, 0.7783, 0.8607], ["H", "2i", 0.095, 0.5189, 0.119], ["H", "2i", 0.1186, 0.1404, 0.6834], ["H", "2i", 0.1049, 0.9787, 0.3781], ["H", "2i", 0.0959, 0.2318, 0.9816], ["H", "2i", 0.1287, -0.0001, 0.069], ["H", "2i", 0.1848, 0.8125, 0.7123], ["H", "2i", 0.2178, 0.0234, 0.9034], ["H", "2i", 0.274, 0.5828, 0.4964], ["H", "2i", 0.263, 0.995, 0.4632], ["H", "2i", 0.3756, 0.4094, 0.5264], ["H", "2i", 0.3951, 0.5028, 0.2982], ["H", "2i", 0.3577, 0.2466, 0.7301], ["H", "2i", 0.4148, 0.1663, 0.6036], ["H", "2i", 0.4347, 0.8707, 0.0589], ["H", "2i", 0.4864, 1.0348, 0.7719], ["H", "2i", 0.4337, 0.3531, 0.0078], ["H", "2i", 0.4709, 0.5941, 0.881], ["C", "2i", 0.0802, 0.4449, 0.5216], ["C", "2i", 0.2327, 0.043, 0.0054], ["C", "2i", 0.2673, 0.4788, 0.4759], ["C", "2i", 0.4224, 0.981, 0.048], ["O", "2i", 0.0131, 0.844, 0.333], ["O", "2i", 0.0466, 0.4347, 0.1409], ["O", "2i", 0.0677, 0.3214, 0.4642], ["O", "2i", 0.0794, 0.8099, 0.7762], ["O", "2i", 0.1701, 0.0468, 0.4077], ["O", "2i", 0.2114, 0.1857, 0.0206], ["O", "2i", 0.2913, 0.4616, 0.3374], ["O", "2i", 0.3536, 0.1602, 0.6924], ["O", "2i", 0.4338, 0.0336, 0.1727], ["O", "2i", 0.4515, 0.3414, 0.102], ["Cl", "2i", 0.1637, 0.7116, 0.0767], ["Cl", "2i", 0.3664, 0.4345, 0.8038], ["Cl", "2i", 0.4413, 0.8304, 0.5879]], "relaxed_in": "r²SCAN+rVV10", "starting_structure": "a measured one from the Crystallography Open Database"}, "ground_state": {"method": "r²SCAN+rVV10", "program": "our DFT code", "energy_above_hull_meV_per_atom": 67, "magnetic_order_without_4f_moments": "none"}, "notes_on_the_results": {"notes": ["Holes, whose edge lies at the zone-boundary point k = (0.5, 0, 0): 2.97 mₑ along a, 79 at 6° from the normal to the ac plane and 250 at 2° from the normal to the ab plane, with a harmonic mean of 8.48. Their density-of-states mass, with all bands and valleys, is 7.55 mₑ. At the edge's own wavevector, the next band lies 0.19 eV lower. Among the states within 0.1 eV of the edge, that vertical distance falls to about 0.11 eV."], "on_the_method": {"known_error": "We have no test on bands as narrow as its holes', whose masses depend strongly on the functional, and whose real carriers often hop as small polarons."}}, "run_times": {"this_property": ["Our DFT code, r²SCAN+rVV10 single point with band energies, 5 runs (80 atoms, 12 k-points): from 19 s (bands at 37 k-points) to 88 s (bands at 320 k-points) on 16 vCPUs (AMD EPYC), summing to 5.3 min.", "BoltzTraP2, band interpolation and Boltzmann transport (80 atoms, 9 bands, 535 irreducible k-points): 4 s on 4 vCPUs (AMD EPYC).", "Together these used 85 vCPU-minutes."]}}